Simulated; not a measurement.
{"property": "adsorption energy", "adsorbate": "GaMe3", "adsorbate_name": "trimethylgallium", "adsorbate_formula": "C3H9Ga", "surface": "bare ZrN(100)", "series": ["Adsorption of the compounds MMe3 on bare ZrN(100), changing the central atom M", "Adsorption of GaMe3 on the bare (100) faces of cubic nitrides and carbides, changing the compound"], "definition": "The energy of the slab with one adsorbate, less those of the relaxed clean slab and the free adsorbate, so that a negative one means binding. It has no zero-point, thermal or spin–orbit term.", "method": "Plane-wave PAW DFT, with a dipole correction and Gaussian smearing of 0.2 eV, extrapolated to none. r²SCAN+rVV10 relaxed the slabs at a cutoff of 570 eV with a shifted 2×2 mesh, and their energies are single points with a Γ-centred 3×3 mesh. rev-vdW-DF2 and vdW-DF2 each relaxed the lowest structure and its references again, with no search of its own (so a looser form may be lower in it) and with the slab scaled to its own lattice, at 510 eV (570 for vdW-DF2). The free adsorbate is in a box, at Γ with 0.01 eV of smearing, relaxed from a conformer that the learned potential OrbMol chose. The DFT code's cutoffs are the middle of a smooth edge, and its single points have its search for lower electronic states. The slab's runs have no spin.", "slab": "The slab was cut from the bulk crystal, with 4 atomic layers. The lowest 2 are held at the bulk's places. Its cell has 52 Zr and 52 N, and one adsorbate on one side, which is 0.73 per nm².", "search": "The learned potential PET-MAD with D3 and another learned potential proposed poses from 240 starts and 48 further moves. DFT took a few steps in 5 trials, and went on to relax 2. The search was for the whole molecule, and didn't look for its reactions, whose products may lie much lower. Starts were put in contact, so a barrier may lie between the gas and a structure here.", "known_errors": "Against 5 measured energies of small molecules on RuO₂, IrO₂ and TiN, r²SCAN+rVV10 failed our check. It missed them by 0.47 eV on average (41% of their mean), mostly binding too strongly. The other methods' errors in the energies were 31% in rev-vdW-DF2, 17% in vdW-DF2 and 36% in RPBE. None of those adsorbates had Ga. Against the RPA on its own structures, on Cu, Ru, Mo and TiN, r²SCAN+rVV10 bound molecules more strongly by 0.42 eV on average (44%, in 38 cases), and atoms and radicals by 0.45 eV (12%, in 17). rev-vdW-DF2 did so by 21% and 13%. In 70 random cases, two searches that were at least as thorough as this one differed by over 0.05 eV in five (by up to 1.2 eV, or about 50%), and in a sixth only one of them found a minimum with the molecule whole. So a lower structure is missed in a few per cent or more. In 25 cases, 1.3 to 2 times the area moved the energy by 0.02 eV on average (1%), and 0.19 at most. On ten metallic faces two more held layers moved CO's and O's energies by 0.06 eV on average (2%), and by 0.13 at most.", "adsorption_energy_eV": {"r²SCAN+rVV10": -1.97, "rev-vdW-DF2": -1.59, "vdW-DF2": -1.06}, "agreement": "The 3 functionals agree on the sign. They span 0.91 eV, or 46% of r²SCAN+rVV10's value.", "log10_of_the_desorption_rate_per_s": {"about": "Only an estimate, which takes the binding energy for the barrier. Its prefactor of 1e16 per second is assumed, and could be off by two or three powers of ten. Each 0.1 eV of error in the energy is about another, and r²SCAN+rVV10 mostly binds too strongly, so the true rate is probably higher, and may lie outside the range. A reaction may come first.", "150 °C": {"r²SCAN+rVV10": -7, "range_over_the_functionals": [-7, 3]}, "300 °C": {"r²SCAN+rVV10": -1, "range_over_the_functionals": [-1, 7]}}, "in_r²SCAN+rVV10": {"geometry": {"about": "A bond here is a distance within 0.4 Å of the sum of two covalent radii, or 0.3 Å with H.", "binding": "Its Ga is bonded to 1 N of the surface; 2 of its C are each bonded to 1 Zr of the surface.", "bonds_to_the_surface": {"adsorbate Ga (which had bonds to 3 C) to surface N (which had bonds to 5 Zr)": {"ang": [2.04], "bond_index_ICOBI": [0.57]}, "adsorbate C (which had bonds to 1 Ga and 3 H) to surface Zr (which had 5 N among its neighbours)": {"ang": [2.71, 2.88], "bond_index_ICOBI": [0.15, 0.09]}}, "height_of_its_lowest_Ga_over_the_outermost_N_and_Zr_ang": 2.14, "its_most_changed_bonds_free_and_adsorbed_ang": {"Ga–C": [[1.96, 2.043], [1.96, 2.019], [1.96, 2.003]], "C–H": [[1.093, 1.104], [1.093, 1.103], [1.092, 1.1], [1.09, 1.095]]}, "angles_free_and_adsorbed_deg": {"at its bonded Ga": [[119.9, 120.0, 120.1], [105.8, 108.8, 115.6]]}, "largest_move_in_the_slab_but_for_H_ang": {"Zr": 0.07}, "shortest_distance_to_its_periodic_images_ang": 6.63}, "parts_of_the_energy_eV": {"straining_the_slab": 0.11, "straining_the_adsorbate": 0.74, "joining_the_two_in_those_shapes": -2.82}, "rVV10's_term_within_the_whole_eV": -0.52, "bader_charges_e": {"net_on_the_adsorbate's_atoms": -0.23, "at_its_closest_bonds_before_and_after": {"adsorbate Ga (which had bonds to 3 C)": [1.31, 1.32], "surface N (which had bonds to 5 Zr)": [-1.93, -1.93], "adsorbate C (which had bonds to 1 Ga and 3 H)": [-0.41, -0.49], "surface Zr (which had 5 N among its neighbours)": [1.99, 2.02]}}, "dipole_of_the_free_adsorbate_debye": 0.0, "work_function_clean_and_covered_eV": [2.29, 2.37], "d_band_centre_of_the_clean_site_from_the_fermi_level_eV": {"Zr": 1.4}, "structure": {"about": "In Å, from the slab's nearest atom, with z along the outward normal.", "cell_ang": [[11.67, 0.0, 0.0], [0.0, 11.67, 0.0], [0.0, 0.0, 28.0]], "adsorbate": ["Ga 0.29 -0.02 2.02", "C -0.01 -1.91 2.67", "H 0.59 -2.74 2.26", "H -1.05 -2.22 2.66", "H 0.32 -1.86 3.71", "C 2.17 0.57 2.55", "H 2.19 0.14 3.56", "H 2.23 1.66 2.67", "H 3.11 0.22 2.11", "C -0.95 1.36 2.78", "H -0.83 2.39 2.40", "H -2.01 1.12 2.69", "H -0.71 1.44 3.85"], "nearest_atoms_of_the_slab": ["N 0.00 0.00 0.00", "Zr 2.30 0.46 -0.14", "Zr 0.45 -2.29 -0.15", "Zr -0.47 2.29 -0.17", "N 4.50 0.90 -0.06", "N -1.81 -2.70 -0.07", "N 0.90 -4.49 -0.04", "N -2.71 1.80 -0.07", "N 1.80 2.70 -0.07", "N 2.70 -1.80 -0.06", "N -0.91 4.49 -0.04", "Zr -2.30 -0.45 -0.20", "Zr 4.95 -1.35 -0.20", "Zr 4.04 3.15 -0.19", "Zr 3.14 -4.04 -0.19", "Zr -1.35 -4.95 -0.19", "Zr -3.15 4.04 -0.19"]}}, "as_the_other_functionals_relaxed_it": {"rev-vdW-DF2": {"lattice_longer_by_percent": 0.0, "bond_from_its_Ga_to_N_ang": 2.08}, "vdW-DF2": {"lattice_longer_by_percent": 2.4, "binding": "Its Ga is bonded to 1 N of the surface; 1 of its C is bonded to 1 Zr of the surface.", "bond_from_its_Ga_to_N_ang": 2.19}}, "orbital_levels_from_the_vacuum_eV": {"about": "An empty level within 1.2 eV of the vacuum is left out.", "r²SCAN+rVV10": {"free_adsorbate": {"highest_filled": -6.41}}}, "runs_below": "They are those on the slab with its adsorbate, and any that ran out of memory. The references' had like inputs, and are left out with their warnings. The first steps were stopped after six on purpose, which the DFT code can call a failure.", "run_times": ["relaxations with a learned potential, and not DFT (117 atoms): 33 s on one shared H100.", "search for poses with the learned potential PET-MAD-S 1.6.0 and D3 (117 atoms): 1,397 s on 16 vCPUs (AMD EPYC).", "r²SCAN+rVV10 first steps from several poses in the DFT code, 2 runs (117 atoms): 507 to 1,305 s each on 8 vCPUs (AMD EPYC, Intel Xeon).", "r²SCAN+rVV10 relaxation (117 atoms): 159 s on 8 vCPUs (AMD EPYC).", "r²SCAN+rVV10 single point, 2 runs (117 atoms): 331 to 838 s each on 16 vCPUs (AMD EPYC).", "rev-vdW-DF2 relaxation (117 atoms): 602 s on 8 vCPUs (Intel Xeon).", "rev-vdW-DF2 single point (117 atoms): 100 s on 16 vCPUs (AMD EPYC).", "vdW-DF2 relaxation (117 atoms): 805 s on 8 vCPUs (AMD EPYC).", "vdW-DF2 single point (117 atoms): 295 s on 16 vCPUs (Intel Xeon)."]}